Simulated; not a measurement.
{"subject": "Diffusion of S in place of Si, with one Si vacancy, along the coincidence interface of Si-terminated NiSi2(111) with Ti-terminated TiN(111)", "series": ["Vacancies, alone or with a guest, diffusing along the coincidence interface of Si-terminated NiSi2(111) with Ti-terminated TiN(111), in which the moving element changes", "Diffusion of S in place of Si, with one Si vacancy, along interfaces of NiSi2 (fluorite), in which the liner or cap changes"], "method": "Plane-wave PAW r²SCAN, at a cutoff of 510 eV, with no spin–orbit coupling, zero-point energy, tunnelling or entropy. The periodic cell has 189 sites and one defect, 10.1 Å from its images. Its size is fixed, as are the atoms at its second interface, 16.0 Å away through the NiSi2 and 9.5 Å on the other side. The perfect crystal's cell has 96 sites, and meshes that are about as dense. A learned potential proposed the defect's forms and the hops between them, some of several atoms at once, from 4.5 Å into the NiSi2, where heights are negative, to 1.0 Å beyond the interface. The guest wasn't tried on the sites of the TiN or inside that, where it may lie lower. An optimiser of ours then relaxed on r²SCAN's forces the forms that might be lowest, and the forms and saddles of the lowest routes, aiming at 0.03 eV/Å, on 4 k-points and with a Gaussian smearing of 0.25 eV. Those runs had no spin. It passed by those of the host's hops that the potential, corrected by the case's DFT results, put about 0.3 eV or more under their route's top. Hops in which atoms pass from site to site in a ring round the cell, or that take an antisite about half its width from the rest of the defect, were left out. Each relaxed hop was traced from end to end, in steps that move no atom by more than about 1 Å, so a short one may have no points but its ends and its top. No frequencies were calculated. Each energy is a single point on 27 k-points, with a search for lower electronic states, extrapolated from a smearing of 0.15 eV. There the program solves a few k-points and interpolates to the rest, and the search's trials take a coarser mesh. The other methods are such single points on r²SCAN's deciding structures, on 27 k-points, scaled to their own volume of NiSi2: PBEsol (480 eV, lengths × 1.0007) and RPBE (480 eV, lengths × 1.0174). Lengths, charges and moments are r²SCAN's. A route is a chain of hops that carries S on without end, at least partly along the named direction, and its migration barrier is its highest point over that defect's lowest form. A guest and its vacancy or extra atom travel together, within about half the cell's width, so routes on which they part are left out. Of the host's atoms only Si was sent from site to site, so forms and routes with antisites weren't sought, though any that turned up count. They could raise or lower the barrier. Each migration barrier counts from the lowest state in its own cell, so where the interface binds the mover it can have a higher one than the crystal and still carry more.", "known_errors": "In random cases without a gap, a second search, twice as hard and on another potential, changed the easiest direction's value by 0.03 eV on average (2% of the mean value), and by over 0.1 eV in 4 of 32, and the other direction's by 0.02 eV on average (1% of the mean value), and by over 0.1 eV in 3 of 32. In tests, mostly of metals' grain boundaries, a new search in a cell of about twice the area changed the easiest direction's value by 0.15 eV on average (8% of the mean value), and by over 0.1 eV in 7 of 12, and the other direction's by 0.13 eV on average (6% of the mean value), and by over 0.1 eV in 3 of 11. One ordered boundary or interface at 0 K isn't a real one, which is more disordered and has many routes. ", "lab_check": "This sort missed its lab check, of activation energies along wires' interfaces. Differences between liners or caps were off by 0.39 eV, or 128% of their measured size. Real liners and caps are often amorphous, and ours are crystals.", "clean_interface": {"method": "r²SCAN", "surface_cells_of_wire_and_partner": [7, 12], "angle_between_their_shortest_lattice_vectors_deg": 10.9, "wire_strain_percent": 0, "partner_principal_strains_percent": [-2.8, -2.8], "wire_thickness_A": 16.0, "partner_thickness_A": 9.5, "wire_atoms_in_a_full_layer": 21, "wire_atoms_added_at_the_interface": 0, "wires_outer_layers": [{"atoms": 21, "spacing_from_the_partners_first_layer_A": 2.79}], "pairs_across_the_interface": {"Ni-N": {"shortest_A": 3.99}, "Ni-Ti": {"shortest_A": 2.99, "within_3.41_A": {"pairs_per_nm2": 13.7, "mean_A": 3.09}}, "Si-N": {"shortest_A": 3.36}, "Si-Ti": {"shortest_A": 2.43, "within_3.25_A": {"pairs_per_nm2": 27.3, "mean_A": 2.75}}}, "a_layer_of_the_wire": "It has 3 planes, over which its values are means. The outermost plane is 2.09 Å from the partner's first layer.", "work_of_separation_J_m2": 3.46, "work_of_adhesion_against_a_perfect_face_J_m2": 3.46, "work_of_parting_one_layer_within_the_wire_J_m2": 2.17, "found_by": "learned potentials' searches over translations and the number of the wire's formula units, with the lowest forms relaxed in r²SCAN. The orientation and termination were chosen, and the interface was kept sharp."}, "in_the_perfect_crystal": [{"defect": "S in place of Si, with one Si vacancy", "searched": {"PET-MAD": {"starts": 109, "forms": 13, "paths": 83}, "r²SCAN": {"forms": 2, "paths": 2, "further_tops_looked_at": 6}}, "forms": [{"form": "A", "S": {"neighbours_A": {"Ni": [2.29, 2.29, 2.46, 2.47]}, "next_atom_beyond_those_A": 2.76, "Voronoi_volume_A3": 16.4, "from_the_nearest_Si_site_A": 0.22, "Bader_charge_e": -0.58}, "emptiest_Si_site_before_it_was_emptied": {"neighbours_A": {"Ni": [2.33, 2.33, 2.33, 2.33], "Si": [2.69, 2.69, 2.69, 2.69, 2.69, 2.69]}, "next_atom_beyond_those_A": 3.81, "Voronoi_volume_A3": 14.0}, "nearest_atom_to_that_site_now_A": 2.41, "S_to_that_A": 2.47, "over_the_lowest_form_eV": {"r²SCAN": 0.0}}, {"form": "B", "S": {"neighbours_A": {"Ni": [2.29, 2.37, 2.37, 2.37], "Si": [2.76, 2.76, 2.77, 2.78, 2.78, 2.78]}, "next_atom_beyond_those_A": 3.78, "Voronoi_volume_A3": 14.9, "from_the_nearest_Si_site_A": 0.03, "Bader_charge_e": -0.57}, "emptiest_Si_site_before_it_was_emptied": {"neighbours_A": {"Ni": [2.33, 2.33, 2.33, 2.33], "Si": [2.69, 2.69, 2.69, 2.69, 2.69, 2.69]}, "next_atom_beyond_those_A": 3.81, "Voronoi_volume_A3": 14.0}, "nearest_atom_to_that_site_now_A": 2.43, "S_to_that_A": 3.79, "over_the_lowest_form_eV": {"r²SCAN": 0.52}}], "main_hops": [{"hop": 1, "between_forms": ["A", "A"], "atoms_that_move_A": [["S", 2.25]], "S_at_the_top": {"neighbours_A": {"Ni": [2.17, 2.18]}, "next_atom_beyond_those_A": 2.6, "Voronoi_volume_A3": 16.7, "Bader_charge_e": -0.73}, "top_over_its_two_ends_eV": {"r²SCAN": [0.58, 0.58]}, "top_over_the_lowest_form_eV": {"r²SCAN": 0.58}}, {"hop": 2, "between_forms": ["B", "A"], "atoms_that_move_A": [["Si", 2.51]], "Si_at_the_top": {"neighbours_A": {"Ni": [2.14, 2.15]}, "next_atom_beyond_those_A": 2.72, "Voronoi_volume_A3": 17.3, "Bader_charge_e": 0.62}, "top_over_its_two_ends_eV": {"r²SCAN": [1.04, 1.56]}, "top_over_the_lowest_form_eV": {"r²SCAN": 1.56}}], "lowest_route_in_any_direction": {"hops_in_a_repeat": 10, "repeat_A": 5.38, "highest_hop": 2, "migration_barrier_eV": {"r²SCAN": 1.56, "PBEsol": 1.4, "RPBE": 1.36}}}], "at_the_interface": [{"defect": "S in place of Si, with one Si vacancy", "searched": {"PET-MAD": {"starts": 535, "forms": 274, "paths": 1182}, "r²SCAN": {"forms": 37, "paths": 17, "further_tops_looked_at": 30}}, "forms": [{"form": "A", "S": {"height_A": -0.74, "neighbours_A": {"Ni": [2.19, 2.28], "Ti": [2.35, 2.46, 2.52]}, "next_atom_beyond_those_A": 2.88, "Voronoi_volume_A3": 15.6, "from_the_nearest_Si_site_A": 0.73, "Bader_charge_e": -1.1}, "emptiest_Si_site_before_it_was_emptied": {"height_A": -2.66, "neighbours_A": {"Ni": [2.26, 2.32, 2.32, 2.42], "Si": [2.48, 2.59, 2.67, 2.74, 2.74, 2.74]}, "next_atom_beyond_those_A": 3.74, "Voronoi_volume_A3": 13.6}, "nearest_atom_to_that_site_now_A": 2.19, "S_to_that_A": 2.28, "over_the_lowest_form_eV": {"r²SCAN": 0.0}}, {"form": "B", "S": {"height_A": -0.63, "neighbours_A": {"Ni": [2.19, 2.24], "Ti": [2.33, 2.34, 2.49], "Si": [2.52]}, "next_atom_beyond_those_A": 2.8, "Voronoi_volume_A3": 13.6, "from_the_nearest_Si_site_A": 0.94, "Bader_charge_e": -1.18}, "emptiest_Si_site_before_it_was_emptied": {"height_A": -2.66, "neighbours_A": {"Ni": [2.26, 2.32, 2.32, 2.42], "Si": [2.48, 2.59, 2.67, 2.74, 2.74, 2.74]}, "next_atom_beyond_those_A": 3.74, "Voronoi_volume_A3": 13.6}, "nearest_atom_to_that_site_now_A": 1.64, "S_to_that_A": 5.57, "host_atoms_well_off_their_sites": 2, "over_the_lowest_form_eV": {"r²SCAN": 1.73}}, {"form": "C", "S": {"height_A": -0.6, "neighbours_A": {"Ni": [2.13, 2.39], "Ti": [2.26, 2.34, 2.61], "Si": [2.43]}, "next_atom_beyond_those_A": 2.79, "Voronoi_volume_A3": 13.0, "from_the_nearest_Si_site_A": 1.7, "Bader_charge_e": -1.17}, "emptiest_Si_site_before_it_was_emptied": {"height_A": -2.66, "neighbours_A": {"Ni": [2.26, 2.32, 2.32, 2.42], "Si": [2.48, 2.59, 2.67, 2.74, 2.74, 2.74]}, "next_atom_beyond_those_A": 3.74, "Voronoi_volume_A3": 13.6}, "nearest_atom_to_that_site_now_A": 1.86, "S_to_that_A": 3.91, "host_atoms_well_off_their_sites": 1, "over_the_lowest_form_eV": {"r²SCAN": 1.75}}], "main_hops": [{"hop": 1, "between_forms": ["one that isn't listed", "one that isn't listed"], "atoms_that_move_A": [["Si", 1.56], ["S", 1.3]], "S_at_the_top": {"height_A": -0.48, "neighbours_A": {"Ni": [2.08], "Ti": [2.26, 2.27, 2.46], "Si": [2.51], "N": [2.8]}, "next_atom_beyond_those_A": 3.19, "Voronoi_volume_A3": 15.2, "Bader_charge_e": -1.18}, "top_over_the_lowest_form_eV": {"r²SCAN": 2.2}}, {"hop": 2, "between_forms": ["C", "B"], "atoms_that_move_A": [["S", 1.82], ["Si", 1.72]], "S_at_the_top": {"height_A": -0.47, "neighbours_A": {"Ni": [2.11], "Ti": [2.26, 2.29, 2.38], "Si": [2.48]}, "next_atom_beyond_those_A": 2.93, "Voronoi_volume_A3": 13.7, "Bader_charge_e": -1.18}, "top_over_its_two_ends_eV": {"r²SCAN": [0.55, 0.56]}, "top_over_the_lowest_form_eV": {"r²SCAN": 2.29}}], "lowest_route_along_[-101]": {"hops_in_a_repeat": 32, "repeat_A": {"[-101]": 9.52, "[1-21]": 3.3}, "highest_hop": 2, "migration_barrier_eV": {"r²SCAN": 2.29, "PBEsol": 2.14, "RPBE": 1.87}}, "lowest_route_along_[1-21]": {"hops_in_a_repeat": 32, "repeat_A": {"[-101]": 9.52, "[1-21]": 3.3}, "highest_hop": 2, "migration_barrier_eV": {"r²SCAN": 2.29, "PBEsol": 2.14, "RPBE": 1.87}}}], "result": {"in the perfect crystal": {"migration_barrier_eV": {"r²SCAN": 1.56, "PBEsol": 1.4, "RPBE": 1.36}}, "along [-101]": {"migration_barrier_eV": {"r²SCAN": 2.29, "PBEsol": 2.14, "RPBE": 1.87}}, "along [1-21]": {"migration_barrier_eV": {"r²SCAN": 2.29, "PBEsol": 2.14, "RPBE": 1.87}}, "segregation_energy_eV_negative_if_bound": {"r²SCAN": -1.18, "PBEsol": -1.08, "RPBE": -1.12}, "easiest_top_over_the_lowest_state_in_the_perfect_crystal_eV": {"r²SCAN": 1.12, "PBEsol": 1.06, "RPBE": 0.75}, "easiest_direction_less_the_perfect_crystal_eV": {"r²SCAN": 0.74, "PBEsol": 0.74, "RPBE": 0.51}, "agreement": "The methods agree on the sign. In r²SCAN, PBEsol and RPBE the migration barrier is higher along the interface. They span 0.23 eV, or 31% of the largest.", "with_the_segregation_energy_counted": {"about": "That difference plus the segregation energy is the change in the activation energy of the flux that this defect carries, while it's dilute and in equilibrium with the perfect crystal. A strongly bound one soon fills its sites, and then gains less. Another defect may carry more.", "easiest_direction_less_the_perfect_crystal_eV": {"r²SCAN": -0.44, "PBEsol": -0.34, "RPBE": -0.62}, "agreement": "The methods agree on the sign. In r²SCAN, PBEsol and RPBE that flux has a lower activation energy along the interface. They span 0.28 eV, or 45% of the largest."}, "log10_rates": {"about": "The common logarithm of (kT/h) exp(−E/kT), per second, with that migration barrier as E. The prefactor is assumed, and entropies and correlation are left out, so it may be off by a few powers of ten. It's for a defect that is already there.", "at_100_C": {"easiest direction": {"r²SCAN": -18.0, "PBEsol": -16.0, "RPBE": -12.4, "spread": 5.6}, "perfect crystal": {"r²SCAN": -8.2, "PBEsol": -6.0, "RPBE": -5.5, "spread": 2.7}}, "at_400_C": {"easiest direction": {"r²SCAN": -4.0, "PBEsol": -2.9, "RPBE": -0.9, "spread": 3.1}, "perfect crystal": {"r²SCAN": 1.5, "PBEsol": 2.7, "RPBE": 3.0, "spread": 1.5}}}}, "structures": {"of": "S in place of Si, with one Si vacancy, at the interface, relaxed in r²SCAN", "cell_A": [[9.52, 3.2978, 0.0], [-7.616, 6.5957, 0.0], [0.0, 0.0, 25.4852]], "interface_at_z_A": 12.74, "symbols": "Ni Ni Ni Ni Ni Ni Ni N N N N N N N N N N N N Ti Ti Ti Ti Ti Ti Ti Ti Ti Ti Ti Ti Si Si Si Si Si Si Si Si Si Si Si Si Si Si Ni Ni Ni Ni Ni Ni Ni Ni Ni Ni Ni Ni Ni Ni Ni Ni Ni Ni Ni Ni Ni Ni Ni Ni Ni Ni Ni Ni Ti Ti Ti Ti Ti Ti Ti Ti Ti Ti Ti Ti N N N N N N N N N N N N Ti Ti Ti Ti Ti Ti Ti Ti Ti Ti Ti Ti N N N N N N N N N N N N Ti Ti Ti Ti Ti Ti Ti Ti Ti Ti Ti Ti Si Si Si Si Si Si Si Si Si Si Si Si Si Si Si Si Si Si Si Si Si Si Si Si Si Si Si Si Si Si Si Si Si Si Si Si Si Si Si Si Si Si Si Si Si Si Si Si Si Si Si Si Si Si S", "lowest_form_A": [[-0.62, 7.78, 24.16], [5.04, 4.51, 23.9], [3.16, 7.72, 24.16], [-0.69, 1.12, 23.9], [-2.49, 4.45, 23.9], [3.16, 1.16, 23.7], [1.22, 4.47, 24.16], [-0.64, 4.45, 20.0], [3.16, 1.16, 19.83], [2.24, 3.92, 19.96], [1.26, 6.66, 20.04], [-1.6, 7.17, 19.96], [5.09, 3.35, 19.92], [4.12, 6.12, 20.0], [7.91, 2.81, 20.0], [-2.55, 2.26, 19.97], [-3.52, 4.99, 19.92], [-6.39, 5.58, 19.96], [0.3, 1.74, 19.92], [-0.97, 2.77, 21.22], [-4.78, 6.15, 20.97], [1.93, 2.24, 20.97], [0.98, 4.98, 21.21], [-1.94, 5.49, 21.11], [4.71, 1.68, 20.97], [3.86, 4.47, 21.11], [-0.06, 7.73, 21.21], [6.62, 3.93, 21.22], [-3.79, 3.37, 21.22], [2.85, 7.26, 21.21], [-0.06, 0.11, 21.11], [1.29, 8.69, 23.22], [-2.55, 2.26, 23.27], [-4.46, 5.4, 23.24], [1.12, 2.34, 23.24], [-0.52, 5.67, 23.22], [5.2, 2.33, 23.24], [3.0, 5.61, 23.22], [6.96, 3.38, 24.75], [5.09, 6.66, 24.75], [-6.36, 6.67, 24.65], [-0.66, 3.34, 24.75], [-2.57, 6.65, 24.65], [3.17, 3.35, 24.65], [1.26, 6.66, 24.87], [1.24, 6.68, 1.72], [6.94, 3.42, 1.61], [5.08, 6.68, 1.61], [-6.37, 6.72, 1.57], [-0.69, 3.36, 1.61], [-2.61, 6.67, 1.57], [3.18, 3.36, 1.56], [3.14, 5.59, 4.71], [1.23, 8.92, 4.72], [-2.6, 2.31, 4.78], [-4.52, 5.6, 4.71], [1.23, 2.35, 4.7], [-0.7, 5.6, 4.73], [5.06, 2.29, 4.73], [4.98, 4.52, 7.84], [3.1, 7.81, 7.84], [-0.65, 1.24, 7.78], [-2.61, 4.56, 7.82], [3.11, 1.25, 7.78], [1.22, 4.58, 7.85], [-0.65, 7.82, 7.85], [6.91, 3.46, 10.72], [5.01, 6.68, 10.93], [-6.52, 6.73, 11.01], [-0.77, 3.47, 10.81], [-2.48, 6.91, 11.26], [2.99, 3.49, 11.12], [1.23, 6.76, 11.06], [-4.78, 6.11, 13.79], [-0.92, 2.83, 13.72], [-1.93, 5.55, 13.8], [4.73, 1.66, 13.88], [1.94, 2.26, 13.87], [0.98, 5.03, 13.68], [-0.0, 7.68, 13.69], [3.8, 4.43, 13.79], [2.79, 7.19, 13.72], [0.02, 0.07, 13.82], [6.67, 3.86, 13.69], [-3.83, 3.36, 13.74], [-3.2, 6.61, 14.99], [0.63, 3.38, 14.96], [-0.3, 6.08, 14.96], [6.36, 2.23, 14.92], [3.51, 2.81, 15.0], [2.54, 5.56, 14.95], [1.56, 8.3, 14.94], [5.4, 4.98, 14.9], [-5.11, 4.44, 14.92], [1.57, 0.62, 14.98], [-1.28, 1.16, 14.9], [-2.24, 3.89, 14.92], [-3.5, 4.99, 16.18], [0.29, 1.71, 16.18], [-0.64, 4.44, 16.16], [-1.59, 7.19, 16.18], [3.16, 1.15, 16.2], [2.22, 3.92, 16.19], [1.26, 6.65, 16.18], [5.09, 3.36, 16.18], [4.12, 6.11, 16.16], [-6.36, 5.54, 16.17], [7.91, 2.8, 16.15], [-2.54, 2.24, 16.14], [-1.9, 5.53, 17.45], [1.88, 2.27, 17.44], [0.94, 5.01, 17.46], [-0.01, 7.74, 17.45], [4.77, 1.71, 17.44], [3.81, 4.48, 17.45], [2.84, 7.2, 17.45], [6.66, 3.91, 17.45], [-3.82, 3.34, 17.45], [-4.78, 6.08, 17.44], [-0.03, 0.05, 17.44], [-0.97, 2.81, 17.45], [-2.23, 3.9, 18.74], [1.56, 0.6, 18.68], [0.61, 3.38, 18.73], [-0.32, 6.1, 18.76], [-3.17, 6.64, 18.68], [3.48, 2.82, 18.68], [2.52, 5.56, 18.76], [6.37, 2.26, 18.73], [5.38, 5.01, 18.74], [-5.11, 4.43, 18.73], [1.57, 8.3, 18.76], [-1.28, 1.16, 18.74], [3.14, 7.78, 0.91], [-0.67, 1.18, 0.77], [-2.56, 4.48, 0.76], [3.15, 1.18, 0.66], [1.24, 4.49, 0.92], [-0.66, 7.78, 0.91], [5.05, 4.49, 0.76], [1.24, 8.91, 2.39], [-2.58, 2.29, 2.43], [-4.49, 5.59, 2.37], [1.25, 2.31, 2.37], [-0.69, 5.58, 2.39], [5.05, 2.27, 2.38], [3.16, 5.57, 2.38], [5.04, 6.7, 3.95], [-6.39, 6.74, 3.92], [-0.7, 3.4, 3.95], [-2.61, 6.69, 3.93], [3.16, 3.39, 3.92], [1.22, 6.7, 4.01], [6.94, 3.42, 3.95], [3.12, 7.8, 5.52], [-0.66, 1.23, 5.49], [-2.62, 4.53, 5.53], [3.12, 1.22, 5.51], [1.22, 4.54, 5.53], [-0.67, 7.8, 5.53], [5.02, 4.49, 5.54], [-2.61, 2.35, 7.11], [-4.51, 5.64, 7.11], [1.24, 2.36, 7.08], [-0.72, 5.64, 7.11], [5.02, 2.28, 7.11], [3.12, 5.62, 7.07], [1.24, 8.93, 7.07], [5.04, 6.78, 8.66], [-6.32, 6.76, 8.72], [-0.73, 3.46, 8.58], [-2.67, 6.74, 8.84], [3.08, 3.35, 8.75], [1.23, 6.75, 8.7], [6.93, 3.45, 8.5], [-0.71, 1.26, 10.08], [3.04, 1.21, 11.68], [1.16, 4.55, 10.18], [-0.7, 7.82, 10.19], [4.95, 4.56, 10.14], [3.13, 7.87, 10.22], [-2.55, 2.25, 11.65], [0.87, 2.34, 11.68], [-0.64, 5.6, 11.62], [5.1, 2.66, 11.7], [3.12, 5.67, 11.68], [1.1, 8.98, 11.66], [-3.64, 5.09, 12.0]], "top_of_the_easiest_route_A": [[-0.62, 7.78, 24.16], [5.04, 4.51, 23.9], [3.16, 7.72, 24.16], [-0.69, 1.12, 23.9], [-2.49, 4.45, 23.9], [3.16, 1.16, 23.7], [1.22, 4.47, 24.16], [-0.64, 4.45, 20.0], [3.16, 1.16, 19.83], [2.24, 3.92, 19.96], [1.26, 6.66, 20.04], [-1.6, 7.17, 19.96], [5.09, 3.35, 19.92], [4.12, 6.12, 20.0], [7.91, 2.81, 20.0], [-2.55, 2.26, 19.97], [-3.52, 4.99, 19.92], [-6.39, 5.58, 19.96], [0.3, 1.74, 19.92], [-0.97, 2.77, 21.22], [-4.78, 6.15, 20.97], [1.93, 2.24, 20.97], [0.98, 4.98, 21.21], [-1.94, 5.49, 21.11], [4.71, 1.68, 20.97], [3.86, 4.47, 21.11], [-0.06, 7.73, 21.21], [6.62, 3.93, 21.22], [-3.79, 3.37, 21.22], [2.85, 7.26, 21.21], [-0.06, 0.11, 21.11], [1.29, 8.69, 23.22], [-2.55, 2.26, 23.27], [-4.46, 5.4, 23.24], [1.12, 2.34, 23.24], [-0.52, 5.67, 23.22], [5.2, 2.33, 23.24], [3.0, 5.61, 23.22], [6.96, 3.38, 24.75], [5.09, 6.66, 24.75], [-6.36, 6.67, 24.65], [-0.66, 3.34, 24.75], [-2.57, 6.65, 24.65], [3.17, 3.35, 24.65], [1.26, 6.66, 24.87], [1.32, 6.68, 1.71], [7.02, 3.41, 1.6], [5.16, 6.67, 1.6], [-6.3, 6.71, 1.55], [-0.61, 3.36, 1.6], [-2.54, 6.66, 1.54], [3.25, 3.35, 1.56], [3.31, 5.58, 4.69], [1.37, 8.91, 4.7], [-2.41, 2.31, 4.74], [-4.37, 5.58, 4.67], [1.4, 2.3, 4.67], [-0.56, 5.61, 4.66], [5.21, 2.27, 4.68], [5.28, 4.47, 7.71], [3.3, 7.78, 7.78], [-0.42, 1.19, 7.77], [-2.37, 4.58, 7.74], [3.36, 1.18, 7.74], [1.4, 4.52, 7.66], [-0.44, 7.8, 7.84], [7.5, 3.4, 11.11], [5.43, 6.86, 10.63], [-5.99, 6.5, 11.22], [-0.59, 3.4, 10.71], [-2.16, 6.86, 11.16], [3.45, 3.49, 10.73], [1.43, 6.61, 10.86], [-4.82, 6.14, 13.87], [-1.0, 2.8, 13.76], [-1.95, 5.58, 13.79], [4.75, 1.68, 13.87], [1.87, 2.2, 13.84], [0.91, 5.03, 13.86], [-0.03, 7.74, 13.62], [3.75, 4.42, 13.85], [2.8, 7.23, 13.71], [-0.06, 0.04, 13.8], [6.59, 3.91, 13.72], [-3.85, 3.34, 13.68], [-3.22, 6.63, 14.99], [0.6, 3.36, 14.98], [-0.37, 6.13, 14.97], [6.34, 2.26, 14.95], [3.46, 2.78, 15.0], [2.52, 5.58, 14.97], [1.53, 8.27, 14.96], [5.38, 5.01, 14.97], [-5.13, 4.44, 14.92], [1.51, 0.58, 15.01], [-1.32, 1.16, 14.94], [-2.27, 3.91, 14.91], [-3.52, 4.98, 16.17], [0.27, 1.7, 16.19], [-0.68, 4.44, 16.19], [-1.61, 7.19, 16.19], [3.14, 1.14, 16.21], [2.19, 3.91, 16.21], [1.23, 6.65, 16.19], [5.05, 3.36, 16.2], [4.09, 6.12, 16.17], [-6.39, 5.54, 16.18], [7.89, 2.8, 16.16], [-2.56, 2.26, 16.17], [-1.92, 5.54, 17.45], [1.86, 2.27, 17.45], [0.93, 5.01, 17.47], [-0.02, 7.75, 17.46], [4.75, 1.71, 17.44], [3.79, 4.48, 17.45], [2.82, 7.2, 17.46], [6.64, 3.91, 17.45], [-3.83, 3.35, 17.46], [-4.79, 6.08, 17.44], [-0.05, 0.05, 17.45], [-0.98, 2.8, 17.46], [-2.24, 3.91, 18.74], [1.55, 0.6, 18.68], [0.6, 3.38, 18.74], [-0.32, 6.11, 18.77], [-3.18, 6.64, 18.68], [3.48, 2.82, 18.68], [2.52, 5.56, 18.77], [6.36, 2.26, 18.73], [5.37, 5.01, 18.74], [-5.11, 4.43, 18.73], [1.56, 8.29, 18.76], [-1.29, 1.16, 18.74], [3.21, 7.77, 0.9], [-0.6, 1.17, 0.76], [-2.5, 4.48, 0.76], [3.2, 1.18, 0.65], [1.31, 4.49, 0.91], [-0.59, 7.77, 0.91], [5.11, 4.48, 0.76], [1.32, 8.9, 2.37], [-2.48, 2.28, 2.4], [-4.41, 5.58, 2.35], [1.34, 2.29, 2.35], [-0.61, 5.58, 2.35], [5.14, 2.26, 2.35], [3.25, 5.56, 2.37], [5.2, 6.68, 3.93], [-6.26, 6.71, 3.9], [-0.53, 3.39, 3.93], [-2.48, 6.68, 3.89], [3.3, 3.37, 3.91], [1.38, 6.7, 3.99], [7.08, 3.42, 3.94], [3.27, 7.79, 5.49], [-0.49, 1.2, 5.5], [-2.44, 4.53, 5.47], [3.3, 1.18, 5.48], [1.37, 4.5, 5.41], [-0.5, 7.8, 5.52], [5.22, 4.47, 5.46], [-2.34, 2.3, 7.08], [-4.33, 5.61, 7.06], [1.46, 2.28, 7.06], [-0.5, 5.64, 7.01], [5.27, 2.29, 7.08], [3.36, 5.56, 7.04], [1.43, 8.93, 7.1], [5.26, 6.67, 8.45], [-6.13, 6.74, 8.82], [-0.45, 3.37, 8.49], [-2.4, 6.82, 8.73], [3.37, 3.38, 8.53], [1.46, 6.66, 8.59], [7.21, 3.48, 8.74], [-2.26, 4.72, 10.05], [1.39, 4.44, 9.97], [-0.38, 7.9, 10.17], [5.42, 2.66, 11.6], [3.4, 7.73, 10.13], [-2.43, 2.33, 11.62], [-3.9, 5.42, 11.73], [-0.02, 1.44, 11.61], [-0.41, 5.49, 11.65], [3.36, 1.27, 11.68], [4.61, 5.2, 11.65], [1.63, 8.67, 11.63], [2.06, 3.83, 12.28]]}, "run_times": ["search for forms and paths on the learned potential PET-MAD (188 atoms): 10,105 s on 16 vCPUs (Intel Xeon).", "r²SCAN relaxations of forms, paths and saddles in the DFT code, 20 runs (188 atoms): 13 to 206 s each on one H100.", "force constants on the learned potential PET-MAD, from which DFT's optimiser starts, 14 runs (188 atoms): 62 to 502 s each on 8 vCPUs (AMD EPYC, Intel Xeon).", "search for forms and paths on the learned potential PET-MAD, 16 runs (95 to 188 atoms): 3 to 5,162 s each on 8 vCPUs (AMD EPYC, Intel Xeon).", "r²SCAN single point, with a search for lower electronic states, in the DFT code, 5 runs (188 atoms): 63 to 75 s each on one H100.", "PBEsol stresses of the perfect crystal, for its lattice, in the DFT code (3 atoms): 6 s on 16 vCPUs (AMD EPYC).", "PBEsol single point, with a search for lower electronic states, in the DFT code, 2 runs (188 atoms): 35 to 39 s each on one H100.", "RPBE stresses of the perfect crystal, for its lattice, in the DFT code (3 atoms): 6 s on 16 vCPUs (AMD EPYC).", "RPBE single point, with a search for lower electronic states, in the DFT code, 2 runs (188 atoms): 38 s each on one H100.", "r²SCAN single point, with a search for lower electronic states, in the DFT code (189 atoms): 58 s on one H200.", "PBEsol single point, with a search for lower electronic states, in the DFT code (189 atoms): 30 s on one H200.", "RPBE single point, with a search for lower electronic states, in the DFT code (189 atoms): 34 s on one H200.", "r²SCAN relaxations of forms, paths and saddles in the DFT code, 5 runs (95 atoms): 129 to 1,175 s each on 8 vCPUs (AMD EPYC 9755, Intel Xeon).", "r²SCAN single point, with a search for lower electronic states, in the DFT code, 5 runs (95 to 96 atoms): 501 to 588 s each on 8 vCPUs (AMD EPYC, AMD EPYC 9755).", "PBEsol single point, with a search for lower electronic states, in the DFT code, 3 runs (95 to 96 atoms): 255 to 320 s each on 8 vCPUs (AMD EPYC, AMD EPYC 9755, Intel Xeon).", "RPBE single point, with a search for lower electronic states, in the DFT code, 3 runs (95 to 96 atoms): 290 to 314 s each on 8 vCPUs (AMD EPYC, AMD EPYC 9755)."]}